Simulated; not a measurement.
{"formula": "SiS2", "space_group": "Ibam", "property": "Seebeck coefficient against doping and temperature", "of": {"carriers": "electrons"}, "method": {"name": "Boltzmann equation at a constant relaxation time, on HSE06's bands with spin–orbit coupling, as our own script fitted them to its levels and r²SCAN's", "program": "The DFT code and BoltzTraP2 26.3.1", "known_error": "In our only tests with gaps over 1 eV in r²SCAN, on three oxides and TiCoSb, whose gaps reach 2.2 eV, it fell short of all 14 measured coefficients, typically by a third."}, "notes": ["BoltzTraP2 interpolated the bands from 229 k-points that symmetry leaves distinct, and misses further points near the edges by about 1 meV.", "Each mass is that of one parabolic band with as many electrons and the same conductivity or Seebeck coefficient.", "The values without an axis are for grains of all orientations side by side.", "While one sign of carrier conducts, the coefficient depends on how the relaxation time changes with energy, and not on its length. The second set of values has scattering in proportion to the density of states, which in doped crystals missed measurements by more, nearly always falling short, and sometimes had the wrong sign.", "The highest power factor is sought among the dopings of 10¹⁷ to 10²¹ per cm³ that give the coefficient the carriers' own sign, and leave the Fermi level within 0.5 eV of the gap.", "Doping only moves the Fermi level in the static crystal's bands, which is crude at 10²¹ per cm³. Phonon drag and polarons are left out, and whether the crystal can be so doped or so heated isn't calculated.", "The remaining notes are on the crystal's structure and ground state.", "The crystal lies 7 meV per atom above another structure of this formula, one from the Materials Project in space group P2_1/c, whose strongest bonds, judged by their lengths, form layers.", "A real form can lie above another if it is made at high pressure or temperature. DFT can also misrank two forms, as r²SCAN puts rutile above anatase, and hcp Co above bcc.", "The gap in r²SCAN+rVV10 is typically 20 to 30% too narrow, by our tests."], "structure": {"cell": {"a": 5.538, "b": 9.543, "c": 5.524}, "sites": [["Si", "4a", 0, 0, 0.25], ["S", "8j", 0.2109, 0.1184, 0]], "relaxed_in": "r²SCAN+rVV10", "starting_structure": "a measured one from the Crystallography Open Database"}, "values": {"net_doping_per_cm3": [1e+18, 1e+19, 1e+20, 1e+21], "seebeck_coefficient_microvolt_per_K": {"300 K": [-539, -342, -158, -39], "600 K": [-625, -427, -234, -76], "900 K": [-675, -477, -281, -110]}, "seebeck_coefficient_with_scattering_by_density_of_states_microvolt_per_K": {"300 K": [-489, -294, -124, -21], "600 K": [-582, -385, -196, -41], "900 K": [-630, -432, -237, -61]}, "seebeck_coefficient_by_axis_microvolt_per_K": {"a": {"300 K": [-539, -342, -157, -33], "600 K": [-620, -422, -228, -65], "900 K": [-665, -467, -270, -94]}, "b": {"300 K": [-546, -349, -163, -37], "600 K": [-628, -430, -235, -75], "900 K": [-676, -478, -282, -110]}, "c": {"300 K": [-531, -334, -154, -49], "600 K": [-629, -431, -241, -91], "900 K": [-689, -491, -297, -128]}}, "conductivity_over_relaxation_time_1e18_per_ohm_m_s": {"300 K": [0.032, 0.32, 3.1, 28], "600 K": [0.03, 0.3, 3.0, 27], "900 K": [0.029, 0.29, 2.9, 26]}, "conductivity_over_relaxation_time_by_axis_1e18_per_ohm_m_s": {"a": {"300 K": [0.039, 0.39, 3.9, 32], "600 K": [0.037, 0.37, 3.7, 30], "900 K": [0.034, 0.34, 3.4, 28]}, "b": {"300 K": [0.031, 0.32, 3.2, 29], "600 K": [0.031, 0.31, 3.1, 28], "900 K": [0.03, 0.3, 3.0, 27]}, "c": {"300 K": [0.024, 0.24, 2.3, 24], "600 K": [0.023, 0.23, 2.2, 24], "900 K": [0.023, 0.23, 2.3, 23]}}, "fermi_level_above_the_conduction_band_bottom_eV": {"300 K": [-0.1, -0.04, 0.04, 0.25], "600 K": [-0.25, -0.13, 0.0, 0.24], "900 K": [-0.42, -0.24, -0.05, 0.22]}, "conductivity_mass_in_electron_masses": {"300 K": [0.89, 0.89, 0.91, 1.0], "600 K": [0.93, 0.93, 0.94, 1.0], "900 K": [0.97, 0.97, 0.98, 1.1]}, "seebeck_mass_in_electron_masses": {"300 K": [1.4, 1.4, 1.4, 1.3], "600 K": [1.4, 1.4, 1.4, 1.3], "900 K": [1.4, 1.4, 1.4, 1.3]}, "highest_power_factor_over_relaxation_time_1e10_W_per_m_K2_s": {"300 K": 7.9, "600 K": 20, "900 K": 33}, "doping_at_that_power_factor_per_cm3": {"300 K": 1e+20, "600 K": 3e+20, "900 K": 5e+20}, "seebeck_coefficient_at_that_power_factor_microvolt_per_K": {"300 K": -139, "600 K": -145, "900 K": -149}, "gap_of_these_bands_eV": 3.84}, "ground_state": {"method": "r²SCAN+rVV10", "program": "dft", "energy_above_hull_meV_per_atom": 7, "magnetic_order": "none"}, "notes_on_the_results": {"notes": ["The bands are r²SCAN's, corrected by a fit to HSE06's own levels at 59 k-points. Near the edges the fit misses a point that is left out of it by about 1 meV, on average.", "The bands have a gap of 3.84 eV, against a gap of 3.13 eV in r²SCAN with spin–orbit coupling.", "Within 0.3 eV of their bottom, the conduction bands have minima at a point near k = (0, 0.99, 0.18) (2 valleys). Here k is in the reciprocal axes of the conventional cell. Valleys with a barrier of under 15 meV between them count as one."]}, "run_times": {"this_property": ["r²SCAN single point, 2 runs (6 atoms): 3 s (72 k-points) and 6 s (245 k-points) on 4 vCPUs (AMD EPYC).", "r²SCAN single point with band energies, 2 runs (6 atoms, 72 k-points): 5 s (bands at 18 k-points) and 7 s (bands at 97 k-points) on 4 vCPUs.", "r²SCAN+SOC single point with band energies, 3 runs (6 atoms, 72 k-points): from 11 s (bands at 48 k-points) to 19 s (bands at 153 k-points) on 16 vCPUs, summing to 48 s.", "r²SCAN+SOC single point with band energies, 2 runs (6 atoms, 72 k-points): 19 s (bands at 19 k-points) and 24 s (bands at 11 k-points) on 4 vCPUs.", "Gaussian-process model of a hybrid's correction to the bands, 3 runs: 1 s each on 4 vCPUs (AMD EPYC), summing to 3 s.", "HSE06+SOC single point with band energies, 2 runs (6 atoms, 32 k-points, light settings): 3.0 min (bands at 20 k-points) and 3.2 min (bands at 28 k-points) on 16 vCPUs (AMD EPYC).", "BoltzTraP2, band interpolation and Boltzmann transport (6 atoms, 6 bands, 229 irreducible k-points): 5 s on 4 vCPUs (AMD EPYC).", "BoltzTraP2, band interpolation and search for valleys (6 atoms, 6 bands, 229 irreducible k-points): 2 s on 4 vCPUs (AMD EPYC).", "Together these used 1.9 vCPU-hours."]}}